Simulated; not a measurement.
{"formula": "MgAlCrS4", "space_group": "Imma", "property": "lattice thermal conductivity", "of": {"temperature_K": 300}, "method": {"name": "the phonons' Boltzmann equation with three-phonon, four-phonon and isotope scattering but none by spins, and wave-like tunnelling between branches, on forces from r²SCAN", "program": "The DFT code, phono3py 4.13 and FourPhonon 1.3, with our own scripts for the force constants", "known_error": "In our test of r²SCAN near 300 K on 44 crystals that are bonded in three dimensions, it lay typically 13% above single crystals' measured values and 50% above polycrystals', and one in ten was off by a factor of 2. None of those was a metal or a magnet, or held hydrogen."}, "notes": ["The conductivity is a mean over directions, for the perfect lattice as it is at 0 K, whether or not that survives to this temperature.", "The force constants were fitted to the forces in 50 randomly displaced supercells, with Born charges found by perturbation theory with PBEsol+U, on the crystal as relaxed in that, with a U of 2.8 eV on Cr.", "The forces are those of the antiferromagnetic state that was calculated, at 0 K. Heat that the spins carry is left out, and so is their scattering of phonons. That scattering would lower the lattice's part, above all where the spins are disordered. In our test at 300 K, MnF₂, MnO and MnTe, and NiO and Fe₂O₃ with a U, came out at 0.7 to 1.4 times their measured conductivities, but Cr₂O₃ at 3.4 times.", "The strongest bonds set the cubic forces' share, which says little of a loosely held atom.", "The carriers' medians are weighted by the heat that each mode carries, and that of the free path needn't be the product of the other two. These medians follow whichever modes still carry the heat, so more scattering can raise them.", "Branches are counted from the lowest at each wavevector.", "The phonons' mesh has 490 wavevectors, and a listed mode's share of the heat is that of all its equivalent wavevectors together. The modes nearest Γ also stand for the longer waves that the mesh misses, so their shares, and those of the lowest frequencies, depend on the mesh.", "Tunnelling between branches is in the conductivity, and is left out of the shares of the heat and of the medians.", "The crystal is taken as perfectly ordered, and any mixing of its elements on one kind of site, as in a solid solution, would usually lower the conductivity, and greatly if their masses differ widely.", "An element's sites are numbered in the order in which the structure lists them.", "The heat capacity and the diffusivity too are the vibrations' alone.", "Wavevectors q are in the reciprocal axes of the conventional cell.", "The remaining notes are on the crystal's structure and ground state.", "r²SCAN can choose the wrong magnetic order, or give one to a crystal that really has none."], "caution": "The crystal's structure or ground state is in some doubt; see the notes after the results.", "structure": {"cell": {"a": 7.168, "b": 7.218, "c": 10.189}, "sites": [["Mg", "4e", 0, 0.25, 0.6266], ["Al", "4c", 0.25, 0.25, 0.25], ["Cr", "4a", 0, 0, 0], ["S", "8h", 0, 0.0246, 0.2379], ["S", "8i", 0.2263, 0.25, 0.013]], "relaxed_in": "r²SCAN", "starting_structure": "a calculated one from the Materials Project"}, "values": {"conductivity_W_per_m_K": 15, "conductivity_by_axis_W_per_m_K": {"a": 13, "b": 16, "c": 14}, "isotopically_pure_conductivity_W_per_m_K": 15, "conductivity_in_100_nm_grains_W_per_m_K": 7.4, "conductivity_by_axis_within_one_100_nm_grain_W_per_m_K": {"a": 6.9, "b": 8.2, "c": 7.0}, "frequency_below_which_heat_is_carried_in_100_nm_grains_cm-1": {"50%": 97, "90%": 256}, "percent_of_heat_by_the_lowest_three_branches_in_100_nm_grains": 62, "lattice_thermal_diffusivity_mm2_per_s": 7.7, "isochoric_heat_capacity_MJ_per_m3_K": 1.91, "heat_carriers": {"median_free_path_nm": 100, "median_speed_km_per_s": 3.7, "median_lifetime_ps": 24, "percent_of_heat_capacity_that_carries_half_the_heat": 0.84}, "frequency_below_which_heat_is_carried_cm-1": {"50%": 67, "90%": 197}, "percent_of_heat_by_frequency_cm-1": {"0 to 50": 33, "50 to 100": 39, "100 to 150": 11, "150 to 200": 6, "200 to 250": 4, "250 to 300": 4, "over 300": 2}, "percent_of_heat_by_branch": {"1": 21, "2": 37, "3": 21, "4": 1, "5": 2, "6": 3, "7 to 42": 14}, "modes_that_carry_the_most_heat": [{"branch": 3, "at": "q = (0, 1/7, 0)", "equivalent_wavevectors": 2, "frequency_cm-1": 47, "speed_km_per_s": 6.9, "lifetime_ps": 82, "percent_of_heat": 3.2}, {"branch": 2, "at": "q = (0, 1/7, 0)", "equivalent_wavevectors": 2, "frequency_cm-1": 28, "speed_km_per_s": 4.2, "lifetime_ps": 190, "percent_of_heat": 2.8}, {"branch": 2, "at": "q = (1/7, 1/7, 0)", "equivalent_wavevectors": 4, "frequency_cm-1": 39, "speed_km_per_s": 4.0, "lifetime_ps": 110, "percent_of_heat": 2.6}, {"branch": 2, "at": "q = (1/7, 0, 0)", "equivalent_wavevectors": 2, "frequency_cm-1": 29, "speed_km_per_s": 4.3, "lifetime_ps": 170, "percent_of_heat": 2.6}, {"branch": 2, "at": "q = (1/7, 1/7, 1/5)", "equivalent_wavevectors": 8, "frequency_cm-1": 48, "speed_km_per_s": 4.1, "lifetime_ps": 61, "percent_of_heat": 2.6}, {"branch": 2, "at": "q = (0, 0, 1/5)", "equivalent_wavevectors": 2, "frequency_cm-1": 28, "speed_km_per_s": 4.2, "lifetime_ps": 170, "percent_of_heat": 2.5}, {"branch": 1, "at": "q = (0, 0, 1/5)", "equivalent_wavevectors": 2, "frequency_cm-1": 28, "speed_km_per_s": 4.1, "lifetime_ps": 180, "percent_of_heat": 2.5}, {"branch": 1, "at": "q = (1/7, 1/7, 0)", "equivalent_wavevectors": 4, "frequency_cm-1": 39, "speed_km_per_s": 4.0, "lifetime_ps": 98, "percent_of_heat": 2.2}], "heat_capacity_weighted_anharmonic_linewidth_percent_of_frequency": 0.78, "cubic_forces_at_classical_thermal_displacements_percent_of_harmonic": 17, "four_phonon_percent_of_heat_carrying_phonons_scattering": 4, "tunnelling_percent_of_conductivity": 2}, "ground_state": {"method": "r²SCAN", "program": "dft", "energy_above_hull_meV_per_atom": 5, "magnetic_order": "antiferromagnetic"}, "notes_on_the_results": {"notes": ["The conductivity would be 5% higher without four-phonon scattering, and unchanged in the relaxation-time approximation.", "Our own correction for the longest sound waves, which phono3py's mesh samples poorly, gives 15% of the conductivity.", "The grains' walls are taken to scatter every phonon. The conductivity in grains includes 0.34 W/(m K) of tunnelling, which was calculated again with the walls' scattering added to the modes' widths. The values by axis within one grain include tunnelling.", "By the fitted force constants, the lowest optical mode at Γ is 136 cm⁻¹, with 47% of its kinetic energy on S (39% on S1) and 44% on Cr; and the lowest mode of the waves that double the cell, at q = (1/2, 0, 1/2), is 70 cm⁻¹, moving the atoms mostly along b, with 54% of its kinetic energy on S (34% on S2 and 19% on S1) and 32% on Cr. A mode can be low because its atoms are heavy, so these shares needn't show which atom is held most loosely.", "A separate calculation of its harmonic spectrum, by frozen waves, found no imaginary mode at its own wavevectors.", "The remaining notes are on the crystal's structure and ground state.", "Without a U, the gap in r²SCAN of a compound with moments on an open d shell can be several times too narrow."]}, "run_times": {"this_property": ["Drawing of randomly displaced supercells: 2 s on 4 vCPUs (Intel Xeon).", "r²SCAN single point, 54 runs (spin-polarised): from 22 s (84 atoms, 4 k-points) to 2.6 min (140 atoms, 12 k-points) on 16 vCPUs, summing to 46 min.", "PBEsol+U single point (28 atoms, 24 k-points, spin-polarised): 17 s on 4 vCPUs (AMD EPYC).", "PBEsol+U single point (28 atoms, 90 k-points, spin-polarised): 15 s on 16 vCPUs (AMD EPYC).", "PBEsol+U relaxation (28 atoms, 24 k-points, spin-polarised, 6 steps): 15 s on 16 vCPUs (AMD EPYC).", "PBEsol+U single point with band energies, 3 runs (28 atoms, 90 k-points, spin-polarised): from 12 s (bands at 7 k-points) to 26 s (bands at 43 k-points) on 16 vCPUs (AMD EPYC), summing to 56 s.", "PBEsol+U DFPT permittivity and Born charges with their ground state (28 atoms, 36 k-points, further k-points of its own for the field's response, spin-polarised): 1.9 min on 16 vCPUs (AMD EPYC).", "phono3py and FourPhonon, phonon Boltzmann transport with three-phonon scattering and randomly sampled four-phonon processes, after a fit of force constants to given forces (14 atoms, 490 three-phonon q-points): 3.1 min on 16 vCPUs (Intel Xeon).", "Together these used 14 vCPU-hours."]}}